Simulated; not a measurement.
{"step": "SiClOCH(CH3)2* → SiOCH(CH3)2* + Cl*", "face": "Ti₅Si₃(0001)", "about": "Part of a network of reactions for the thermal atomic layer deposition of Ti5Si3 on itself. The slab was cut from the crystal at rev-vdW-DF2's lattice (a = 7.444, c = 5.105 Å), and is 7.7 Å thick, with its lowest 53% of atoms held and Si and Ti outermost. In rev-vdW-DF2 it had the lowest surface energy of 13 endings of 3 low-index faces that aren't polar, each in its smallest cell, at chemical potentials midway between those of the film's equilibria with its two neighbouring solids. It's a magnet in rev-vdW-DF2, with up to 0.3 μB on an atom, and the learned potentials that proposed its structures take no spin. In rev-vdW-DF2's tests of this slab with Cl, CO and an adatom, a finer k-mesh than the energies' moved an energy of adsorption by up to 0.005 eV (0.2%), and more held layers by 0.08 eV (3.8%), where the percentages are of those energies' mean size. The moments lie in the slab's held underside, and the calculated crystal has none. They vary by a few μB a cell with the method and the k-mesh, at little cost in energy. r²SCAN+rVV10 would make the clean slab a stronger magnet, and 10 meV an atom lower than without spin, but that state isn't used.", "method": "Plane-wave PAW DFT in our DFT code. rev-vdW-DF2 made the structures and vibrations, from starts that learned potentials proposed, and r²SCAN+rVV10, optB88-vdW and RPBE are single points on those structures. optB88-vdW is close kin to rev-vdW-DF2, so their agreement shows little, and RPBE has no dispersion, so it binds large fragments too weakly. A star marks what is adsorbed. Each fragment is alone in its cell on a clean face, where a film that grows is crowded and rough. Energies are electronic, with no zero-point energy unless they say so. The slab is Ti54Si36, with its lowest 48 atoms held, in a cell of 1.44 nm² by 25 Å, with a dipole correction. Its k-mesh is 2×2 shifted for structures and 3×3 shifted for energies, which are extrapolated from a Gaussian smearing of 0.2 eV. Each energy had a search for lower electronic states. rev-vdW-DF2's also tested for a magnet, and the other methods have spin only where it found one. Wavenumbers are with the slab held still, so by the reduced mass the stretch of a bond to one of its atoms is too low, by up to about half where that atom is much the lighter. Reactants and products are each at their lowest found, and apart, from runs that aren't among those timed here. Atoms count as bonded within 1.22 times the sum of their covalent radii plus 0.1 Å, and hollows of different stacking aren't told apart.", "search": "The learned potential PET-MAD began 18 scans and 40 guesses with the bonds half made, and refined the lowest, which it also tried at 24 other places. Another learned potential climbed from 32 copies of the lowest tops. A second search began from a low pose of SiClOCH(CH3)2* that DFT had relaxed, and DFT also tried pulling that apart. DFT tried 3 of the lowest paths, and a lower one may exist. Moves between sites and conformers are taken to be faster than the step. One calculator jumped between all these structures, which is the likely cause of any warning on its trajectory's energy.", "known_errors": ["Against 15 barriers of small molecules on Ru, Rh, Ir and NiAl, derived from measurements (three are those of functionals that match molecular beams, one of them RPBE), the mean absolute error was 0.41 eV (46% of the mean size) in rev-vdW-DF2, 0.50 (55%) in r²SCAN+rVV10, 0.35 (39%) in optB88-vdW and 0.16 (18%) in RPBE. On average rev-vdW-DF2 put the 7 from the gas 0.56 eV (77%) too low, the 5 splittings on the surface 0.29 eV (31%) too low and the 3 recombinations 0.28 eV (22%) too high. In rev-vdW-DF2, 29 differences between them of over 0.2 eV (0.87 on average) were 58% off, and 86% had the right sign. So rev-vdW-DF2 missed our pass mark (0.2 eV and 25%, with differences under 50% off and 85% right in sign). RPBE met it. Trends between faces are barely tested. No measured case had a halogen, a precursor or a large ligand, or was on Mo or a silicide.", "A random 162 steps were searched again on PET-MAD alone, about three times as hard and from another seed. In rev-vdW-DF2 its top was over 0.1 eV lower (about 14% of a typical barrier) in 24, and that much higher in 11. Only 10 of the lower ones were converged saddles that lead to the products, and those were at most 0.5 eV lower.", "As a test of the program alone, VASP made r²SCAN+rVV10 single points on the same structures for 1099 steps of smaller fragments without spin. Its barriers differed from our DFT code's by a mean 0.004 eV (0.6% of their mean size), and by at most 0.03."], "outcome": "On the lowest proposed path DFT found no saddle, and its start relaxed straight to the products. The top is no stationary point: DFT relaxed it with its reacting coordinates held where PET-MAD's path was highest, and with springs on any other bond within the adsorbate that was about to part.", "top_above_the_reactants_eV": {"rev-vdW-DF2": 0.91, "r²SCAN+rVV10": 1.0, "optB88-vdW": 0.96, "RPBE": 0.8, "range": "0.20 eV, 22% of their mean size (0.09 eV without RPBE)"}, "reaction_energy_eV": {"rev-vdW-DF2": -0.81, "r²SCAN+rVV10": -0.82, "optB88-vdW": -0.75, "RPBE": -0.68, "range": "0.14 eV, 18% of their mean size (0.07 eV without RPBE)", "signs": "agree"}, "rates": {"about": "By transition-state theory, at kT/h over the highest in free energy of the top and the two sides, with no tunnelling, diffusion or count of equivalent paths. Where two fragments meet, a constant is per site, and is to be multiplied by both coverages. The adsorbate's atoms vibrate harmonically on a rigid slab, with imaginary modes and those under 50 cm⁻¹ raised to that, which understates the entropy of what is loosely bound.", "°C": [200, 300, 400], "forward": {"rev-vdW-DF2_zero_point_change_to_the_top_eV": -0.03, "rev-vdW-DF2_prefactor_over_the_top_at_300_°C_per_s": "9.6e+12", "log10_rate_constant_per_s": {"rev-vdW-DF2": [3.5, 5.2, 6.4], "r²SCAN+rVV10": [2.6, 4.4, 5.7], "optB88-vdW": [3.0, 4.7, 6.0], "RPBE": [4.7, 6.2, 7.2], "range": [2.1, 1.8, 1.5], "range_without_RPBE": [0.9, 0.8, 0.7]}}, "backward": {"rev-vdW-DF2_zero_point_change_to_the_top_eV": -0.02, "rev-vdW-DF2_prefactor_over_the_top_at_300_°C_per_s": "6.2e+12", "log10_rate_constant_per_s": {"rev-vdW-DF2": [-5.4, -2.2, 0.1], "r²SCAN+rVV10": [-6.4, -3.0, -0.6], "optB88-vdW": [-5.3, -2.1, 0.1], "RPBE": [-2.8, 0.0, 1.9], "range": [3.6, 3.0, 2.5], "range_without_RPBE": [1.1, 0.9, 0.7]}}}, "in_rev-vdW-DF2": {"apart": {"SiClOCH(CH3)2*": "O to 1 Ti; Si to 3 Ti; Cl to 1 Ti", "SiOCH(CH3)2*": "O to 1 Ti; Si to 1 Si and 3 Ti", "Cl*": "Cl to 3 Ti"}, "along_the_path": {"top": {"eV_against_the_top_on_the_structures_mesh": 0.0, "parting_Si12–Cl13_Å": 2.9, "bonded": "O to 1 Ti; Si to 2 Si and 3 Ti; Cl to 1 Ti"}, "after": {"eV_against_the_top_on_the_structures_mesh": -1.13, "parting_Si12–Cl13_Å": 4.72, "bonded": "O to 1 Ti; Si to 2 Si and 2 Ti; Cl to 3 Ti"}}, "at_the_top": {"bonds_to_the_slab_Å": {"O11–Ti(s)": [2.1], "Si12–Si(s)": [2.48, 2.85], "Si12–Ti(s)": [2.56, 2.73, 2.91], "Cl13–Ti(s)": [2.33]}, "own_bonds_Å": {"C1–C5": 1.52, "C5–C7": 1.52, "C5–O11": 1.47, "O11–Si12": 1.79}, "bader_charge_e": -0.93, "bader_charges_e": {"C1": 0.02, "C5": 0.43, "C7": 0.02, "O11": -1.32, "Si12": 0.49, "Cl13": -0.63}, "work_function_eV": {"clean": 4.54, "with_it": 4.23}, "d_band_centre_of_the_bonded_atoms_when_clean_eV": 1.02, "moment_of_the_cell_μB": {"clean": 2.07, "with_it": 1.44}, "largest_move_of_a_slab_atom_Å": 0.36, "wavenumbers_cm-1": "35 37 66 72 83 118 134 173 215 225 247 260 293 337 409 424 572 812 891 908 916 1080 1124 1160 1315 1324 1352 1366 1425 1427 1438 1450 2932 2937 2942 3004 3010 3020 3023", "structure_Å": "C1 0.00 0.00 3.69; H2 -0.79 0.72 3.44; H3 -0.17 -0.93 3.13; H4 -0.06 -0.23 4.77; C5 1.37 0.57 3.37; H6 1.52 1.52 3.92; C7 2.52 -0.39 3.64; H8 2.39 -1.31 3.06; H9 3.48 0.07 3.37; H10 2.55 -0.65 4.71; O11 1.39 0.94 1.95; Si12 1.98 2.49 1.29; Cl13 -0.25 3.98 2.40; Ti(s) 1.11 -0.02 0.10; Ti(s) 1.52 2.62 -1.22; Ti(s) 4.10 3.60 -0.01; Si(s) 1.87 4.94 -0.15; Si(s) 3.44 1.17 -0.22; Ti(s) -0.61 4.38 0.14"}}, "notes": ["Another path has a saddle in rev-vdW-DF2, at +0.49 eV from this top."], "doubts": ["Some of these results are doubtful; see the notes after them."], "notes_on_the_results": {"doubts": ["SiClOCH(CH3)2* has no spin in r²SCAN+rVV10, which would make the slab a stronger magnet. Its energy includes rev-vdW-DF2's change with spin less the clean slab's, of -0.01 eV.", "SiClOCH(CH3)2* had the program's warning on its electronic state: unconfirmed state.", "SiOCH(CH3)2* has no spin in r²SCAN+rVV10, which would make the slab a stronger magnet. Its energy includes rev-vdW-DF2's change with spin less the clean slab's, of -0.01 eV.", "SiOCH(CH3)2* had the program's warning on its electronic state: unconfirmed state.", "Cl* has no spin in r²SCAN+rVV10, which would make the slab a stronger magnet. Its energy includes rev-vdW-DF2's change with spin less the clean slab's, of -0.03 eV.", "Cl* had the program's warning on its electronic state: unconfirmed state.", "The top has no spin in r²SCAN+rVV10, which would make the slab a stronger magnet. Its energy includes rev-vdW-DF2's change with spin less the clean slab's, of -0.01 eV.", "The top had the program's warning on its electronic state: unconfirmed state."]}, "run_times": ["a search for a fragment's poses with the learned potential PET-MAD (103 atoms): 1,012 s on 16 vCPUs (Intel Xeon).", "a search for a step's saddles with the learned potential PET-MAD, 2 runs (103 atoms): 2,142 to 2,174 s each on 16 vCPUs (AMD EPYC, Intel Xeon).", "rev-vdW-DF2 search for a saddle and its ends in our DFT code, with the learned potential PET-MAD choosing the steps, 4 runs (103 atoms): 1,077 to 7,571 s each on 16 vCPUs (AMD EPYC, Intel Xeon).", "rev-vdW-DF2 relaxation of a slab in our DFT code (90 atoms): 360 s on 16 vCPUs (AMD EPYC).", "rev-vdW-DF2 single point on a slab in our DFT code, with a search for lower electronic states, 4 runs (90 to 103 atoms): 38 to 9,352 s each on 16 vCPUs (AMD EPYC, Intel Xeon).", "r²SCAN+rVV10 single point on a slab in our DFT code, with a search for lower electronic states, 2 runs (90 to 103 atoms): 334 to 435 s each on 16 vCPUs (Intel Xeon).", "optB88-vdW single point on a slab in our DFT code, with a search for lower electronic states (90 atoms): 889 s on 16 vCPUs (AMD EPYC).", "RPBE single point on a slab in our DFT code, with a search for lower electronic states (90 atoms): 1,175 s on 16 vCPUs (AMD EPYC).", "searches for saddles and their ends with a learned potential, and not DFT (103 atoms): 23 s on one shared H100.", "rev-vdW-DF2 single point on a slab in our DFT code, with a search for lower electronic states (103 atoms): 973 s on 32 vCPUs (AMD EPYC).", "optB88-vdW single point on a slab in our DFT code, with a search for lower electronic states (103 atoms): 1,473 s on 32 vCPUs (Intel Xeon).", "RPBE single point on a slab in our DFT code, with a search for lower electronic states (103 atoms): 547 s on 32 vCPUs (AMD EPYC).", "rev-vdW-DF2 force constants of an adsorbate by finite differences in our DFT code, 3 runs (103 atoms): 959 to 1,848 s each on 16 vCPUs (AMD EPYC, Intel Xeon)."]}